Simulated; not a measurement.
{"formula": "Fr3K(TeO3)2", "space_group": "P-3m1", "property": "electric field gradients and quadrupole couplings", "method": {"name": "r²SCAN+rVV10", "program": "dft", "known_error": "In our tests on 74 crystals, 83 quadrupole couplings of various elements lay typically 10% from the measured ones, and within 25% four times in five, though small ones can be far off."}, "notes": ["The gradients are for atoms at rest. Vzz is the tensor's principal value of largest size. A coupling is the size of eQVzz/h, for the isotope's tabulated quadrupole moment Q (Stone, IAEA, INDC(NDS)-0833, 2021). A site's number counts its element's sites in the structure's order.", "Spin–orbit coupling is left out, which can move the gradients at and beside Te. In our tests it moved some heavy elements' by next to nothing, and Bi's in Bi₂Se₃ by over half.", "We haven't compared a gradient at Fr1 and Fr2 with measurement, so the known error doesn't cover it.", "The remaining notes are on the crystal's structure and ground state.", "Nearly all the compounds of Fr from which the hull is built are copies of like elements' compounds, so a missing competing phase is likelier than usual.", "The gap in r²SCAN+rVV10 is typically 20 to 30% too narrow, by our tests."], "values": {"sites": {"Fr1": {"Vzz_1e21_V_per_m2": -37.7, "asymmetry": 0.0}, "Fr2": {"Vzz_1e21_V_per_m2": 15.6, "asymmetry": 0.0}, "K": {"Vzz_1e21_V_per_m2": -0.76, "asymmetry": 0.0, "Vzz_axis": "along c", "isotope": "39K", "quadrupole_coupling_size_MHz": 1.11, "highest_NQR_line_MHz": 0.553}, "Te": {"Vzz_1e21_V_per_m2": -36.9, "asymmetry": 0.0}, "O": {"Vzz_1e21_V_per_m2": 10.8, "asymmetry": 0.14, "isotope": "17O", "quadrupole_coupling_size_MHz": 6.68, "highest_NQR_line_MHz": 2.0}}}, "structure": {"cell": {"a": 6.596, "c": 7.984}, "sites": [["Fr", "1a", 0, 0, 0], ["Fr", "2d", "1/3", "2/3", 0.3522], ["K", "1b", 0, 0, 0.5], ["Te", "2d", "1/3", "2/3", 0.817], ["O", "6i", 0.1882, 0.8118, 0.7121]], "relaxed_in": "r²SCAN+rVV10", "starting_structure": "a guess, made by putting other elements into another crystal's structure, with its cell estimated from like compounds, by learned potentials and a fit to DFT's volumes"}, "ground_state": {"method": "r²SCAN+rVV10", "program": "dft", "energy_above_hull_meV_per_atom": 0, "magnetic_order": "none"}, "run_times": {"this_property": ["r²SCAN+rVV10 single point with electric field gradients (12 atoms, 144 k-points): 29 s on 4 vCPUs (Intel Xeon)."]}}